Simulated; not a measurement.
{"formula": "Y11In9Ga4", "space_group": "Cmmm", "property": "Bader charges", "method": {"name": "r²SCAN, with Bader's analysis of the density", "program": "our DFT code", "known_error": "In our tests on over 100 crystals, our DFT code's and VASP's mean charges of an element differed by 0.01 e in the median, and by about 0.3 e at most, in perchlorates, where our DFT code's match a calculation with all the electrons."}, "notes": ["Sites are numbered by element in the order of the structure's list, and are given only where an element's atoms differ by 0.05 e or more.", "A Bader charge is not an oxidation state: in a salt it's usually smaller, and in an alloy it also counts how the atoms share the space.", "Our own script averages the atoms' charges, and gives any maximum of the density on a bond between two like atoms of a non-metal or metalloid to those atoms.", "Electrons between the atoms, as in an electride, count as an atom's unless the density has a maximum there.", "The remaining notes are on the crystal's structure and ground state.", "r²SCAN can give a metal moments that are too large, or that the real one lacks, and can choose the wrong order."], "caution": "The crystal's structure or ground state is in some doubt; see the notes after the results.", "structure": {"cell": {"a": 13.489, "b": 20.479, "c": 4.361}, "sites": [["Y", "2a", 0, 0, 0], ["Y", "4g", 0.2999, 0, 0], ["Y", "4i", 0, 0.1726, 0], ["Y", "4i", 0, 0.3693, 0], ["Y", "8p", 0.2426, 0.1681, 0], ["In", "2c", 0.5, 0, 0.5], ["In", "8q", 0.1152, 0.2622, 0.5], ["In", "8q", 0.1342, 0.0763, 0.5], ["Ga", "8q", 0.151, 0.4012, 0.5]], "relaxed_in": "r²SCAN", "starting_structure": "a calculated one from the Alexandria database"}, "values": {"mean_charges_e": {"Y": 1.43, "In": -1.1, "Ga": -1.43}, "charges_of_unlike_sites_e": {"Y1": 1.45, "Y2": 1.56, "Y3": 1.26, "Y4": 1.56, "Y5": 1.37, "In1": -0.61, "In2": -1.17, "In3": -1.16}, "mean_basin_volumes_Å3": {"Y": 18.2, "In": 32.8, "Ga": 26.5}}, "ground_state": {"method": "r²SCAN", "program": "our DFT code", "energy_above_hull_meV_per_atom": 30, "magnetic_order": "antiferromagnetic", "kind_of_order_is_decided_in_this_method": false}, "notes_on_the_results": {"notes": ["The remaining notes are on the crystal's structure and ground state.", "The magnetic order is undecided, since the lowest states are too close to rank with confidence."]}, "run_times": {"this_property": ["Our DFT code, r²SCAN single point with Bader charges (48 atoms, 72 k-points, spin-polarised): 2.3 min on 16 vCPUs (AMD EPYC)."]}}